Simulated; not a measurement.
{"material": "HfO2 with Ce on 9.38% of the cation sites, stress-free", "series": ["Fluorite oxides with 3 Ce on cation sites, in a cell of 32 formula units, stress-free: the host changes", "HfO2 with 3 X on cation sites, in a cell of 32 formula units, stress-free: the element X changes", "HfO2 with n Ce on cation sites, in a cell of 32 formula units, stress-free: the number n changes"], "method": "Plane-wave PAW DFT in our DFT code, with static nuclei, in a neutral periodic cell of 32 formula units, Hf29Ce3O64. Structures were searched with the learned potential PET-MAD, which also proposed the steps, and relaxed on r²SCAN+rVV10's forces at the k-point (¼, ¼, ¼). Values in r²SCAN, PBEsol and LDA are each relaxed again in that functional, on its own lattice, and HSE06's are single points on the r²SCAN+rVV10 structures. Energies, gaps and charges are taken on four k-points that include Γ, after a search for lower electronic states, which also tries spin in the main method, and in the others if the gap is narrow. A gap is between the last filled and the first empty level there, a defect's included. The smooth cutoff is centred at 570 eV, or 510 eV in HSE06. The cell's edges are free and its angles held. The polar phase's long axis is a, its polar and spacer layers alternate along b, and its polar axis is c. Space groups are those of the pure oxides. The starting state was tested for a plateau by relaxing its atoms further, towards 0.001 eV/Å, and then its cell if they moved, and any fall of over 0.5 meV per formula unit was kept. The reversed states and any minimum on a route weren't tested so. The cations are in one fixed quasi-random arrangement. Coordinations are Hoppe's effective ones, with their weighted bond lengths. The dopants' and vacancies' sites aren't searched again in the reversed state, so it can differ in energy. Uniform reversal is a climbing elastic band on which the rows of anions along c are held in step, as is the ions' net shift along a and b. The atoms are otherwise free. A barrier is its top over the starting state. That top wasn't tested for a second unstable direction, so a lower way may lie beside it. The polarisation is half the charge that a reversal moves along c, by Berry phases. Those phases, and the images' and the reversed state's energies, are at (¼, ¼, ¼). The steepest slope is the field along c at which the band's own path would run downhill throughout. Nothing is relaxed in a field, so it only estimates the intrinsic coercive field. Real films switch by nuclei and moving walls, at lower fields. The free path holds no atoms, and its barrier depends on the cell's size. It was searched with PET-MAD, on which its way between the saddles rests. The other methods have only the saddle that is highest in the main one.", "known_errors": ["The checks against measurements give mean differences, for r²SCAN+rVV10 unless another method is named. Our marks were set beforehand. A value's is in brackets, and changes between compositions or stresses have to be within 50% of their size, with 80% going the right way.", "The polarisation by the tetragonal route, against spontaneous ones inferred from Y-doped HfO2 films: 12% off on 3 values (mark 20%). This met our marks.", "That polarisation, against √3 times the remanent one of (111) HfO2 films with Ce, Y or Zr: 2.1 times as large on 5 values (mark 20%); the changes are 46% off; 2 of 2 go the right way. This missed our marks. A remanent value counts only the part of a film that is polar and switches.", "The steepest slope of a uniform reversal's energy against its polarisation, on the route where it's least, against the coercive fields along c of (111) HfO2 films with Ce, Y or Zr: 7.7 times as large on 5 values (mark 50%). This missed our marks. Films switch by nuclei and moving walls.", "Barriers have no measured values. Other dopants weren't checked, nor the effects of vacancies or strain.", "VASP's r²SCAN+rVV10 differs by 4% on 22 barriers (of 74 meV per formula unit on average).", "In undoped crystals, on 24 barriers (of 106 meV per formula unit on average), the differences from the RPA are 5% for r²SCAN+rVV10, 7% for r²SCAN, 5% for PBEsol, 9% for LDA and 12% for HSE06.", "The free path is searched twice, the second time harder, and the lower sound one is kept. ", "Our DFT code warns that the Berry phases' mesh is coarse, but 2×2×4 k-points changed 15 polarisations by 0.3% at most.", "Another quasi-random arrangement of the dopants changed 48 uniform barriers by 11% on average, and 37 meV per formula unit at most."], "doubts": ["Some of these results are doubtful; see the notes after them."], "starting_state": {"r²SCAN+rVV10": {"a_b_c_A": [5.261, 5.06, 5.09], "volume_per_cation_site_A3": 33.87, "by_element": {"Ce": {"coordination": 6.7, "bond_A": 2.264, "bader_charge_e": 2.41}, "Hf": {"coordination": 6.8, "bond_A": 2.135, "bader_charge_e": 2.73}, "O": {"coordination": 3.4, "bond_A": 2.142, "bader_charge_e": -1.35}}, "mean_anion_shifts_from_fluorite_A": {"tetragonal_along_a": 0.344, "polar_along_c": 0.273, "antipolar_along_c": 0.276}}, "gap_eV": {"r²SCAN+rVV10": 2.35, "HSE06": 3.96}}, "uniform_reversal": {"by the tetragonal structure": {"motion": "The threefold oxygens go back through their fluorite sites, and the same layers end polar.", "barrier_meV_per_formula_unit": {"r²SCAN+rVV10": 63.0, "r²SCAN": 63.0, "PBEsol": 56.6, "LDA": 54.0, "HSE06": 59.2}, "polarisation_uC_per_cm2": {"r²SCAN+rVV10": 50.3, "r²SCAN": 48.2, "PBEsol": 50.3, "LDA": 52.4}, "steepest_slope_as_a_field_there_and_back_MV_per_cm": {"r²SCAN+rVV10": [15.7, 14.7], "r²SCAN": [15.6, 14.3], "PBEsol": [14.5, 13.5], "LDA": [14.8, 13.7]}, "reversed_state's_energy_meV_per_formula_unit": {"r²SCAN+rVV10": 3.3, "r²SCAN": 3.3, "PBEsol": 3.0, "LDA": 3.4}, "r²SCAN+rVV10": {"tetragonal_minimum": "yes", "anions'_mean_travel_against_the_cations_A": 0.549, "effective_charge_of_an_anion_over_that_travel_e": -1.94, "images": {"charge_switched_uC_per_cm2": [0.0, 6.6, 12.9, 19.6, 26.3, 31.3, 49.8, 62.1, 69.1, 79.8, 87.3, 93.9, 100.6], "energy_meV_per_formula_unit": [0.0, 8.0, 27.0, 47.8, 60.1, 62.5, 56.2, 60.4, 62.9, 50.8, 29.3, 10.9, 3.3], "largest_force_left_eV_per_A": 0.03}}, "top": {"r²SCAN+rVV10": {"a_b_c_A": [5.223, 5.086, 5.096], "volume_per_cation_site_A3": 33.85, "by_element": {"Ce": {"coordination": 7.4, "bond_A": 2.293, "bader_charge_e": 2.42}, "Hf": {"coordination": 6.4, "bond_A": 2.129, "bader_charge_e": 2.73}, "O": {"bond_A": 2.142, "bader_charge_e": -1.35}}, "mean_anion_shifts_from_fluorite_A": {"tetragonal_along_a": 0.278, "polar_along_c": -0.095, "antipolar_along_c": -0.066}}, "gap_eV": {"r²SCAN+rVV10": 2.53, "HSE06": 4.03}}}, "with the layers changing roles": {"motion": "The spacer layers turn polar as the polar ones turn into spacers. Halfway is the Pbcn structure, or the tetragonal one where the antipolar shift vanishes.", "barrier_meV_per_formula_unit": {"r²SCAN+rVV10": 78.8, "r²SCAN": 52.8, "PBEsol": 77.2, "LDA": 119.3, "HSE06": 40.2}, "HSE06_along_the_band": {"about": "The r²SCAN+rVV10 top is image 8, where the start is 0. HSE06 was run on each inner image whose r²SCAN+rVV10 energy over the start is positive and exceeds 80% of HSE06's at that top, and its highest counts as its top. Its own path wasn't relaxed.", "energy_by_image_meV_per_formula_unit": {"2": 27.8, "3": 39.7, "4": 35.2, "5": 14.1, "6": -1.2, "7": 14.9, "8": 36.0, "9": 40.2, "10": 28.0}}, "another_way": "In r²SCAN+rVV10 this band keeps an antipolar shift halfway, as the Pbcn structure does. A second band to the same state, begun by the tetragonal structure, has a barrier of 63.4 meV per formula unit. So this route's other values aren't for the lowest way to that state.", "polarisation_uC_per_cm2": {"r²SCAN+rVV10": 50.0, "r²SCAN": 48.0, "PBEsol": 50.0, "LDA": 52.1}, "steepest_slope_as_a_field_there_and_back_MV_per_cm": {"r²SCAN+rVV10": [15.2, 15.2], "r²SCAN": [13.7, 13.2], "PBEsol": [14.9, 14.8], "LDA": [19.2, 19.3]}, "reversed_state's_energy_meV_per_formula_unit": {"r²SCAN+rVV10": -0.1, "r²SCAN": -0.1, "PBEsol": -0.1, "LDA": -0.1}, "antipolar_shift_near_halfway_A": {"r²SCAN+rVV10": 0.38, "r²SCAN": 0.39, "PBEsol": 0.38, "LDA": 0.36}, "r²SCAN+rVV10": {"anions'_mean_travel_against_the_cations_A": 0.546, "effective_charge_of_an_anion_over_that_travel_e": -1.94, "images": {"charge_switched_uC_per_cm2": [0.0, 9.9, 20.5, 29.8, 37.7, 45.6, 50.0, 54.4, 62.4, 70.1, 79.3, 90.1, 100.0], "energy_meV_per_formula_unit": [0.0, 14.4, 47.5, 71.2, 78.5, 71.3, 65.7, 71.7, 78.9, 71.7, 47.7, 14.4, -0.1], "largest_force_left_eV_per_A": 0.04}}, "top": {"r²SCAN+rVV10": {"a_b_c_A": [5.53, 5.035, 5.157], "volume_per_cation_site_A3": 35.9, "by_element": {"Ce": {"coordination": 6.2, "bond_A": 2.251, "bader_charge_e": 2.43}, "Hf": {"coordination": 5.8, "bond_A": 2.088, "bader_charge_e": 2.74}, "O": {"coordination": 2.9, "bond_A": 2.098, "bader_charge_e": -1.35}}, "mean_anion_shifts_from_fluorite_A": {"tetragonal_along_a": 0.47, "polar_along_c": -0.078, "antipolar_along_c": 0.306}}, "gap_eV": {"r²SCAN+rVV10": 2.44, "HSE06": 4.08}}}, "across the cation planes": {"motion": "The threefold oxygens go on through a plane of cations, by the Pbcm structure. That moves charge the opposite way to the other two routes.", "barrier_meV_per_formula_unit": {"r²SCAN+rVV10": 162.3, "r²SCAN": 175.3, "PBEsol": 163.5, "LDA": 160.5, "HSE06": 192.7}, "polarisation_uC_per_cm2": {"r²SCAN+rVV10": 70.4, "r²SCAN": 71.7, "PBEsol": 70.5, "LDA": 70.5}, "steepest_slope_as_a_field_there_and_back_MV_per_cm": {"r²SCAN+rVV10": [16.8, 16.7], "r²SCAN": [17.7, 17.7], "PBEsol": [17.7, 17.6], "LDA": [18.2, 18.0]}, "reversed_state's_energy_meV_per_formula_unit": {"r²SCAN+rVV10": -0.2, "r²SCAN": -0.2, "PBEsol": -0.2, "LDA": -0.3}, "r²SCAN+rVV10": {"anions'_mean_travel_against_the_cations_A": 0.726, "effective_charge_of_an_anion_over_that_travel_e": -2.05, "images": {"charge_switched_uC_per_cm2": [0.0, 7.9, 18.6, 33.2, 50.8, 70.4, 89.9, 107.4, 121.9, 132.7, 140.8], "energy_meV_per_formula_unit": [0.0, 9.6, 41.2, 92.6, 142.1, 162.2, 141.9, 92.6, 41.5, 9.6, -0.2], "largest_force_left_eV_per_A": 0.05}}, "top": {"r²SCAN+rVV10": {"a_b_c_A": [5.287, 5.013, 4.995], "volume_per_cation_site_A3": 33.09, "by_element": {"Ce": {"coordination": 6.5, "bond_A": 2.267, "bader_charge_e": 2.4}, "Hf": {"coordination": 6.2, "bond_A": 2.117, "bader_charge_e": 2.72}, "O": {"coordination": 3.1, "bond_A": 2.115, "bader_charge_e": -1.34}}, "mean_anion_shifts_from_fluorite_A": {"tetragonal_along_a": 0.371, "polar_along_c": 0.624, "antipolar_along_c": 0.624}}, "gap_eV": {"r²SCAN+rVV10": 2.26, "HSE06": 3.8}}}}, "easiest_uniform_route": {"r²SCAN+rVV10": "by the tetragonal structure or with the layers changing roles (within 2 meV)", "r²SCAN": "with the layers changing roles", "note": "r²SCAN+rVV10 counts the second band with the layers changing roles. The other methods have only the first bands."}, "lowest_free_path_found": {"search": "PET-MAD relaxed 14 paths, towards 3 reversed states. The one that was kept, by its r²SCAN+rVV10 top, began as the route across the cation planes, taken by single rows of oxygen. It has 6 high summits in PET-MAD, of which r²SCAN+rVV10 refined 1. No path began from the second, lower band with the layers changing roles, which might have led to a lower one.", "barrier_meV_per_formula_unit": {"r²SCAN+rVV10": 57.2, "LDA": 56.1}, "PET-MAD": {"deepest_well_on_the_way_under_both_polar_states_meV_per_formula_unit": 6}, "r²SCAN+rVV10": {"barrier_eV_per_cell": 1.83, "barrier_over_the_lowest_uniform_one": 0.91, "rows_of_oxygen_at_the_top": {"under a fifth of the way": 0, "on their way": 3, "over four fifths of the way": 5}}, "top": {"r²SCAN+rVV10": {"a_b_c_A": [5.252, 5.038, 5.077], "volume_per_cation_site_A3": 33.58, "by_element": {"Ce": {"coordination": 6.6, "bond_A": 2.26, "bader_charge_e": 2.41}, "Hf": {"coordination": 6.7, "bond_A": 2.134, "bader_charge_e": 2.73}, "O": {"coordination": 3.3, "bond_A": 2.138, "bader_charge_e": -1.35}}, "mean_anion_shifts_from_fluorite_A": {"tetragonal_along_a": 0.319, "polar_along_c": 0.844, "antipolar_along_c": 0.835}}, "gap_eV": {"r²SCAN+rVV10": 2.3, "HSE06": 3.9}}}, "changes": {"from": "HfO2, stress-free", "the barrier to uniform reversal by the tetragonal structure, in meV per formula unit": {"r²SCAN+rVV10": -22.6, "r²SCAN": -21.6, "PBEsol": -23.2, "LDA": -24.9, "HSE06": -21.0, "methods_agree_on_the_sign": "yes"}, "the barrier to uniform reversal with the layers changing roles, in meV per formula unit": {"r²SCAN+rVV10": -14.0, "r²SCAN": -12.7, "PBEsol": -13.1, "LDA": -15.3, "HSE06": -11.8, "methods_agree_on_the_sign": "yes"}, "the barrier to uniform reversal across the cation planes, in meV per formula unit": {"r²SCAN+rVV10": -5.4, "r²SCAN": -6.7, "PBEsol": -7.0, "LDA": -5.7, "HSE06": -7.4, "methods_agree_on_the_sign": "yes"}, "the barrier on the lowest free path found, in meV per formula unit": {"methods_agree_on_the_sign": "yes among these, but there is no value in r²SCAN and PBEsol"}, "the polarisation that reverses by the tetragonal structure, in μC/cm²": {"r²SCAN": -4.0, "PBEsol": -4.1, "LDA": -4.5, "methods_agree_on_the_sign": "yes"}, "the polarisation that reverses across the cation planes, in μC/cm²": {"r²SCAN+rVV10": 2.2, "r²SCAN": 2.4, "PBEsol": 2.8, "LDA": 3.1, "methods_agree_on_the_sign": "yes"}}, "r²SCAN+rVV10_structure_at_the_top_by_the_tetragonal_structure": {"cell_A": [[10.447, 0.0, 0.0], [0.0, 10.173, 0.0], [0.0, 0.0, 10.191]], "fractional_positions": {"Ce": "0.9969 0.0016 0.0202; 0.2495 0.5009 0.2670; 0.4986 0.5014 0.5222", "Hf": "0.9962 0.0035 0.5260; 0.0046 0.2485 0.2776; 0.0044 0.2529 0.7719; 0.9932 0.5059 0.0231; 0.9952 0.5009 0.5243; 0.0041 0.7520 0.2766; 0.0043 0.7449 0.7716; 0.2545 0.9997 0.2750; 0.2593 0.0071 0.7729; 0.2448 0.2481 0.0209; 0.2450 0.2470 0.5239; 0.2554 0.5045 0.7763; 0.2484 0.7532 0.0203; 0.2425 0.7483 0.5289; 0.4968 0.0008 0.0252; 0.4947 0.0033 0.5232; 0.5058 0.2436 0.2716; 0.5071 0.2479 0.7774; 0.4998 0.5011 0.0222; 0.5047 0.7516 0.2736; 0.5059 0.7498 0.7765; 0.7562 0.0048 0.2779; 0.7522 0.0024 0.7732; 0.7435 0.2484 0.0287; 0.7456 0.2491 0.5251; 0.7593 0.5066 0.2746; 0.7564 0.5011 0.7755; 0.7424 0.7475 0.0242; 0.7457 0.7515 0.5241", "O": "0.1506 0.1273 0.1483; 0.1001 0.1144 0.3911; 0.1498 0.1135 0.6392; 0.1121 0.1280 0.8861; 0.0917 0.3702 0.1389; 0.1439 0.3621 0.3963; 0.0928 0.3655 0.6382; 0.1592 0.3715 0.8901; 0.1405 0.6269 0.1323; 0.0999 0.6229 0.3964; 0.1460 0.6138 0.6417; 0.1021 0.6193 0.8888; 0.1035 0.8693 0.1474; 0.1609 0.8655 0.3891; 0.0887 0.8610 0.6339; 0.1557 0.8703 0.8851; 0.3991 0.1273 0.1509; 0.3497 0.1255 0.4036; 0.4009 0.1309 0.6527; 0.3564 0.1323 0.9009; 0.3505 0.3825 0.1174; 0.3974 0.3704 0.3793; 0.3394 0.3822 0.6343; 0.4134 0.3917 0.8728; 0.4018 0.6334 0.1455; 0.3593 0.6419 0.4008; 0.3898 0.6385 0.6573; 0.3524 0.6301 0.9026; 0.3450 0.8871 0.1290; 0.4126 0.8927 0.3745; 0.3388 0.8921 0.6264; 0.4050 0.8861 0.8808; 0.6465 0.1123 0.1437; 0.6031 0.1216 0.3945; 0.6496 0.1155 0.6412; 0.6034 0.1195 0.8951; 0.5927 0.3588 0.1341; 0.6558 0.3694 0.3861; 0.6040 0.3607 0.6445; 0.6597 0.3695 0.8907; 0.6497 0.6117 0.1390; 0.6134 0.6275 0.3869; 0.6513 0.6240 0.6489; 0.6031 0.6213 0.8938; 0.5927 0.8610 0.1329; 0.6582 0.8720 0.3887; 0.5892 0.8657 0.6365; 0.6539 0.8696 0.8883; 0.8893 0.1402 0.1526; 0.8528 0.1326 0.4001; 0.9001 0.1349 0.6467; 0.8503 0.1347 0.8937; 0.8404 0.3925 0.1253; 0.9042 0.3884 0.3784; 0.8446 0.3886 0.6289; 0.9106 0.3893 0.8771; 0.8981 0.6319 0.1526; 0.8550 0.6334 0.4014; 0.8976 0.6316 0.6492; 0.8517 0.6277 0.9026; 0.8410 0.8807 0.1381; 0.9097 0.8895 0.3814; 0.8389 0.8925 0.6262; 0.8976 0.8779 0.8735"}}, "notes_on_the_results": {"doubts": ["In r²SCAN and PBEsol no saddle was found near the free path's top, so it has no value there."]}, "run_times": ["tighter r²SCAN+rVV10 relaxations of the phases in our DFT code, 15 runs (96 atoms): 74 to 204 s each on 8 vCPUs (Intel Xeon).", "one route's r²SCAN+rVV10 relaxations and elastic bands in our DFT code, with starts and steps from PET-MAD, 3 runs (96 atoms): 1,067 to 1,392 s each on 4 vCPUs (AMD EPYC).", "a search for paths with PET-MAD, and its r²SCAN+rVV10 saddles in our DFT code (96 atoms): 949 s on 8 vCPUs (AMD EPYC).", "a search for paths with PET-MAD, and its r²SCAN+rVV10 saddles in our DFT code (96 atoms): 1,017 s on 16 vCPUs (AMD EPYC).", "r²SCAN+rVV10 single points in our DFT code, with a search for lower electronic states and Bader charges (96 atoms): 1,516 s on 8 vCPUs (AMD EPYC).", "the phases, bands and saddle relaxed again in r²SCAN, in our DFT code, with steps from PET-MAD (96 atoms): 2,618 s on 4 vCPUs (AMD EPYC).", "tighter r²SCAN relaxations of the phases in our DFT code (96 atoms): 418 s on 8 vCPUs (Intel Xeon).", "r²SCAN single points in our DFT code, with a search for lower electronic states (96 atoms): 835 s on 8 vCPUs (AMD EPYC).", "the phases, bands and saddle relaxed again in PBEsol, in our DFT code, with steps from PET-MAD (96 atoms): 2,273 s on 4 vCPUs (AMD EPYC).", "tighter PBEsol relaxations of the phases in our DFT code (96 atoms): 404 s on 8 vCPUs (Intel Xeon).", "PBEsol single points in our DFT code, with a search for lower electronic states (96 atoms): 472 s on 8 vCPUs (AMD EPYC).", "the phases, bands and saddle relaxed again in LDA, in our DFT code, with steps from PET-MAD (96 atoms): 2,333 s on 4 vCPUs (AMD EPYC).", "tighter LDA relaxations of the phases in our DFT code (96 atoms): 230 s on 8 vCPUs (Intel Xeon).", "LDA single points in our DFT code, with a search for lower electronic states (96 atoms): 407 s on 8 vCPUs (AMD EPYC).", "HSE06 single points in our DFT code, with a search for lower electronic states (96 atoms): 118 s on one H200.", "r²SCAN+rVV10 single points in our DFT code, with a search for lower electronic states and Berry phases (96 atoms): 1,808 s on 8 vCPUs (AMD EPYC).", "r²SCAN single points in our DFT code, with a search for lower electronic states and Berry phases (96 atoms): 1,870 s on 8 vCPUs (AMD EPYC).", "PBEsol single points in our DFT code, with a search for lower electronic states and Berry phases (96 atoms): 1,244 s on 8 vCPUs (AMD EPYC).", "LDA single points in our DFT code, with a search for lower electronic states and Berry phases (96 atoms): 1,367 s on 8 vCPUs (AMD EPYC).", "r²SCAN+rVV10 single points in our DFT code, with a search for lower electronic states, 2 runs (96 atoms): 246 to 247 s each on 8 vCPUs (AMD EPYC).", "one route's r²SCAN+rVV10 relaxations and elastic bands in our DFT code, with starts and steps from PET-MAD (96 atoms): 1,537 s on 8 vCPUs (Intel Xeon).", "r²SCAN+rVV10 single points in our DFT code, with a search for lower electronic states (96 atoms): 233 s on 16 vCPUs (AMD EPYC).", "HSE06 single points in our DFT code, with a search for lower electronic states (96 atoms): 114 s on one H100."]}